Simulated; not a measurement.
{"formula": "Ta3GaN", "space_group": "Cmcm", "property": "electric field gradients and quadrupole couplings", "method": {"name": "r²SCAN", "program": "dft", "known_error": "In our tests on 74 crystals, 83 quadrupole couplings of various elements lay typically 10% from the measured ones, and within 25% four times in five, though small ones can be far off."}, "notes": ["The gradients are for atoms at rest. Vzz is the tensor's principal value of largest size. A coupling is the size of eQVzz/h, for the isotope's tabulated quadrupole moment Q (Stone, IAEA, INDC(NDS)-0833, 2021). A site's number counts its element's sites in the structure's order.", "Spin–orbit coupling is left out, which can move the gradients at and beside Ta. In our tests it moved some heavy elements' by next to nothing, and Bi's in Bi₂Se₃ by over half."], "caution": "Some of these results are doubtful; see the notes after them.", "values": {"sites": {"Ta1": {"Vzz_1e21_V_per_m2": 21.8, "asymmetry": 0.73, "isotope": "181Ta", "quadrupole_coupling_size_MHz": 1671, "highest_NQR_line_MHz": 338}, "Ta2": {"Vzz_1e21_V_per_m2": -10.5, "asymmetry": 0.36, "isotope": "181Ta", "quadrupole_coupling_size_MHz": 807, "highest_NQR_line_MHz": 171}, "Ga": {"Vzz_1e21_V_per_m2": -3.29, "asymmetry": 0.36, "Vzz_axis": "along c", "isotope": "69Ga", "quadrupole_coupling_size_MHz": 13.6, "highest_NQR_line_MHz": 6.95}, "N": {"Vzz_1e21_V_per_m2": -2.05, "asymmetry": 0.77, "isotope": "14N", "quadrupole_coupling_size_MHz": 1.01, "highest_NQR_line_MHz": 0.956}}}, "structure": {"cell": {"a": 3.272, "b": 10.545, "c": 8.267}, "sites": [["Ta", "4c", 0, 0.0465, 0.25], ["Ta", "8f", 0, 0.3644, 0.0505], ["Ga", "4c", 0, 0.7428, 0.25], ["N", "4a", 0, 0, 0]], "relaxed_in": "r²SCAN", "starting_structure": "a calculated one from the Alexandria database"}, "ground_state": {"method": "r²SCAN", "program": "dft", "energy_above_hull_meV_per_atom": 48, "magnetic_order": "none"}, "notes_on_the_results": {"notes": ["By Löwdin's projections, Ga's p orbital along the axis of Vzz holds 0.96 electrons, and the two across it 0.87 each on average. These counts move charge from anions to cations, so they compare only between sites with like neighbours, and to about 0.03 electron. In our tests an imbalance of under 0.2 electron followed the gradient poorly.", "At Ta1, Ta2 and N, a coarser mesh of k-points may change the gradient by up to a quarter, or by 0.04 × 10²¹ V/m² where it is small."]}, "run_times": {"this_property": ["r²SCAN single point with electric field gradients, 2 runs (10 atoms): 12 s (1,280 k-points) and 19 s (2,880 k-points) on 16 vCPUs (AMD EPYC).", "r²SCAN single point (10 atoms, 600 k-points): 20 s on 4 vCPUs (AMD EPYC).", "Together these used 9.6 vCPU-minutes."]}}